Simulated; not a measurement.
{"formula": "KCoZnH6", "space_group": "P312", "property": "refractive index and optical absorption", "method": {"name": "r²SCAN by independent particles, moved to HSE06's gap, without excitons, local fields, phonons or spin–orbit coupling", "program": "dft"}, "notes": ["The onsets share the error of HSE06's gap. In our tests on eight compounds of Cr, Fe, Co or Ni without moments, HSE06's gap was always wider than the measured one, by 0.5 to 2.3 eV, about as much as it lay above plain r²SCAN's.", "Coordinates of k are in the reciprocal axes of the conventional cell.", "The remaining notes are on the crystal's structure and ground state.", "The gap in r²SCAN is typically 20 to 30% too narrow, by our tests."], "caution": "Some of these results are doubtful; see the notes after them.", "values": {"refractive_index_at_long_wavelengths": 1.86, "electronic_permittivity": 3.45, "refractive_index_at_589_nm": 1.9, "refractive_index_at_589_nm_by_polarisation": {"across c": 1.96, "along c": 1.76}, "birefringence_at_long_wavelengths": 0.177, "birefringence_at_589_nm": 0.202, "abbe_number": 28, "onset_of_direct_absorption_at_1_per_μm_eV": 4.24, "onset_above_band_gap_eV": 1.01, "onset_of_direct_absorption_at_10_per_μm_eV": 5.73, "direct_absorption_at_589_nm_per_μm": 0, "efficiency_of_an_ideal_solar_cell_0.5_μm_thick_by_direct_absorption_percent": 0.0}, "structure": {"cell": {"a": 4.441, "c": 5.615}, "sites": [["K", "1a", 0, 0, 0], ["Co", "1d", "1/3", "2/3", 0.5], ["Zn", "1f", "2/3", "1/3", 0.5], ["H", "6l", 0.0515, 0.4004, 0.3339]], "relaxed_in": "r²SCAN", "starting_structure": "a calculated one from the Alexandria database"}, "ground_state": {"method": "r²SCAN", "program": "dft", "energy_above_hull_meV_per_atom": 0, "magnetic_order": "none"}, "notes_on_the_results": {"notes": ["The shift to HSE06's gap, of 1.93 eV, is probably set by d or f levels. It would then be false for the other transitions, and this spectrum far from the real one.", "Every transition is moved up by 1.93 eV, which makes the least direct gap 4.14 eV, as in HSE06. The band gap in HSE06 is 3.23 eV, and without phonons nothing is absorbed between the two.", "The transition across r²SCAN's least direct gap, at a point near k = (0.33, 0.33, 0.42), is forbidden or nearly so: its Kane energy 2|p|²/m is under 0.01 eV. The first transition at that point whose mean Kane energy is 1 eV or more lies 1.58 eV higher.", "Some polarisation reaches 1 per μm at 4.23 eV, and at 4.42 eV all of them do, a spread of 0.19 eV. By axis, it is first reached at 4.23 eV across c and 4.42 eV along c.", "Up to 11 eV, the mean ε₂, smoothed by 0.1 eV, has peaks of 0.48 at 4.8 eV, 5.9 at 6.2 eV, 5.4 at 7.4 eV and 4.0 at 9.0 eV.", "If this gap lies between the filled and the empty d levels of Co, HSE06 may overstate it, since in pyrite it sets such levels over 1 eV farther apart than GW does (Zhang and Jiang, 2021, Front. Chem. 9, 747972). The onsets would then be too high, and the index too low."], "on_the_method": {"known_error": "In our test on pyrite, in which so large a shift was set by d levels, this method put the edge of absorption over 1 eV too high."}}, "run_times": {"this_property": ["HSE06 single point with band energies (9 atoms, 100 k-points, bands at 4 k-points): 11 s on 16 vCPUs (AMD EPYC).", "r²SCAN single point with independent-particle optics (9 atoms, 245 k-points, 51 bands, k·p interpolation between the k-points): 33 s on 4 vCPUs (Intel Xeon).", "r²SCAN single point with independent-particle optics (9 atoms, 245 k-points, 1 k-point for the optics, 18 empty bands): 18 s on 4 vCPUs (Intel Xeon).", "Together these used 6.3 vCPU-minutes."]}}